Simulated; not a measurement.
{"formula": "Ba2Nb2O7", "space_group": "Cmc2_1", "property": "point defect", "of": {"defect": "interstitial H"}, "method": {"name": "DD-RSH-CAM supercell at one k-point, with the atoms held where r²SCAN left them after a search in PBEsol, and corrected for its size", "program": "VASP 6.6.1, with our DFT code for the band gap and the permittivities, and pydefect 0.10.1 for the correction"}, "notes": ["Charges from +1 to −1 were calculated, in a supercell of 88 atoms whose images lie 10.0 Å apart. There, at one mean-value k-point, away from Γ, VASP relaxed eleven defect structures with PBEsol, and then, with r²SCAN, the best at each charge that the defect held. A relaxation stops, often at its first step in the second functional, once it is predicted to gain under 4 meV more in the first or 8 meV in the second, and that gain is counted. One that runs out of steps may have up to 50 meV left. The size correction (after Kumagai and Oba) uses a static permittivity of 25 to 195 by axis.", "VASP then ran DD-RSH-CAM on four of the defect's structures and on the perfect cell, with the atoms held. Those are the states that were stable in r²SCAN or might become so, and the hybrid hasn't tested any other charge. The valence-band top is the perfect cell's highest level, moved by r²SCAN's step from its k-point to the true top, and the gap of 5.4 eV is DD-RSH-CAM's by our DFT code. DD-RSH-CAM's share of exact exchange falls from 100% at short range to 23% at long range, which is the inverse of the crystal's electronic permittivity, and is half way between at 0.3 Å. Where a band edge is made of d levels whose shell isn't full, DD-RSH-CAM's gap can be far too wide: by 1 to 3 eV in the monoxides from MnO to NiO (Liu et al., 2020, J. Phys.: Condens. Matter 32, 015502). In our tests it is 0.7 eV too wide in TiO₂, whose shell is empty, and in LiCoO₂, whose cobalt has no moment, it is 6.5 eV where HSE06 gives 4.2.", "Only its likeliest places were calculated, so a lower one may have been missed. Only the nearest neighbours are listed, so longer bonds may be left out.", "The remaining notes are on the crystal's structure and ground state.", "In a wide-gap oxide of Ti, V, Nb, Ta, Mo or W, the gap in r²SCAN is typically 0 to 15% below the measured edge of absorption, by our tests."], "caution": "Some of these results are doubtful; see the notes after them.", "values": {"host_band_gap_eV": 5.45, "stable_charges": [1, 0, -1], "transition_levels": [{"charges": "+1/0", "above_valence_band_eV": 4.29, "below_conduction_band_eV": 1.16}, {"charges": "0/-1", "above_valence_band_eV": 4.8, "below_conduction_band_eV": 0.65}]}, "structure": {"cell": {"a": 4.018, "b": 27.277, "c": 6.019}, "sites": [["Ba", "4a", 0, 0.0514, 0], ["Ba", "4a", 0, 0.2008, 0.4276], ["Nb", "4a", 0, 0.3364, 0.451], ["Nb", "4a", 0, 0.4389, 0.9934], ["O", "4a", 0, 0.0531, 0.5242], ["O", "4a", 0, 0.1527, 0.9833], ["O", "4a", 0, 0.2873, 0.6632], ["O", "4a", 0, 0.2968, 0.2116], ["O", "4a", 0, 0.3906, 0.7828], ["O", "4a", 0, 0.403, 0.2788], ["O", "4a", 0, 0.4941, 0.7899]], "relaxed_in": "r²SCAN", "starting_structure": "a guess, made by putting other elements into another crystal's structure, and relaxing or resizing it with learned potentials"}, "ground_state": {"method": "r²SCAN", "program": "our DFT code", "energy_above_hull_meV_per_atom": 10, "magnetic_order": "none"}, "notes_on_the_results": {"notes": ["As the Fermi level rises through the gap, the defect's charge goes from +1 to 0, then −1. (+1/0) lies 4.29 eV above the valence-band top and 1.16 eV below the conduction-band bottom. (0/−1) lies 4.80 eV above the valence-band top and 0.65 eV below the conduction-band bottom.", "Counting from the valence-band top, the study from r²SCAN's energies, in HSE06's gap of 4.3 eV, has (+1/0) at 3.86 eV; (0/−1) at 3.99 eV. That puts (+1/0) 0.40 eV and (0/−1) 0.26 eV below HSE06's conduction-band bottom.", "At a charge of +1, it has 1 O at 1.03 Å, and 2 Ba atoms have moved 0.6 to 0.7 Å off their sites. At a charge of 0, with one unpaired electron and 59% of the atoms' spin on one Nb, it has 1 O at 0.99 Å, and 2 Ba atoms have moved 0.7 to 0.8 Å off their sites. At a charge of −1, it has 1 O at 0.99 Å, and 2 Ba atoms have moved 0.8 Å off their sites.", "At a charge of 0, DD-RSH-CAM leaves a force of 1.9 eV/Å, net of any in the perfect cell, on an atom, so that state might gain up to some tenths of an eV by relaxing.", "Not every starting structure settled in the search for a distortion that traps an electron at a charge of +1, so a lower state at a charge of 0 may have been missed. In r²SCAN the lowest state at a charge of −1 came from the proton's own structure, and lies 0.44 eV below the best from the other starting structures. From +1 to that state the H stays bonded to O, and the highest filled orbital then has its largest share, 25%, on one Nb.", "In the study in r²SCAN, the last electron at a charge of −1 is bound hardly more deeply, if at all, than one that traps itself in the perfect crystal, which gains 0.32 eV with its self-interaction avoided. So it may belong or pass to the host, and that charge may not be stable."], "on_the_method": {"known_error": "This sort of defect wasn't checked systematically, but donors' levels deeper than 0.1 eV were 0.4 eV from measured ones on average, and anion vacancies' 0.2 eV."}}, "run_times": {"this_property": ["Our DFT code, r²SCAN DFPT permittivity and Born charges with their ground state (22 atoms, 40 k-points, further k-points of its own for the field's response): 29 s on 16 vCPUs (AMD EPYC).", "Our DFT code, RPA@r²SCAN dielectric matrix at one q-point with its ground state (22 atoms, 6 k-points, 1,376 empty bands, 150 eV screening cutoff): 2.4 min on 16 vCPUs (AMD EPYC).", "Our DFT code, DD-RSH-CAM single point (22 atoms, 36 k-points): 2.1 min on 16 vCPUs (AMD EPYC).", "Our DFT code, r²SCAN single point (22 atoms, 40 k-points): 19 s on 4 vCPUs (AMD EPYC).", "Our DFT code, HSE06 single point (22 atoms, 36 k-points): 82 s on 16 vCPUs (AMD EPYC).", "Our DFT code, r²SCAN single point with band energies (22 atoms, 100 k-points, bands at 4 k-points): 35 s on 4 vCPUs (AMD EPYC).", "Our DFT code, r²SCAN DFPT Γ-point phonons, permittivity and Born charges with their ground state (22 atoms, 40 k-points, further k-points of its own for the field's response): 1.8 min on 16 vCPUs (AMD EPYC).", "Our DFT code, r²SCAN DFPT Γ-point phonons with their ground state (22 atoms, 120 k-points): 3.3 min on 16 vCPUs (AMD EPYC).", "pydefect, finite-size charge corrections, 22 runs: 2 to 6 s each on 4 vCPUs, summing to 83 s.", "Its runs, timed or not, include those on the perfect crystal, and the semilocal search for the defect's structures."]}}